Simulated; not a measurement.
{"formula": "Co21Sn2B6", "space_group": "Fm-3m", "property": "vacancy", "of": {"defect": "B vacancy", "charge": 0}, "method": {"name": "r²SCAN supercell, relaxed in a fixed cell", "program": "dft", "known_error": "In 25 pure metals the vacancy's energy was 0.3 eV from the measured one on average and up to 1.1 eV off; no alloy or metallic compound was checked, and of magnetic compounds only two oxides, whose O vacancies were 0.3 and 0.9 eV too high."}, "notes": ["It is in a ferromagnetic supercell of 116 atoms that repeats every 10.5 Å.", "In the compound the chemical potential of B is at most its element's, and wherever it is lower, the vacancy costs less by as much.", "The values leave out spin–orbit coupling.", "The remaining notes are on the crystal's structure and ground state.", "r²SCAN puts the magnetic metals Cr, Fe and Co too low in energy beside many of their compounds, so one that has been made can seem unstable, most of all where that element is among its competing phases. r²SCAN puts grey tin, the reference for Sn, about 0.1 eV per atom too far below white tin, the metal (against the real difference in Mehl et al., arXiv:2010.07168). So a metal's formation energy can be about 0.1 eV too high for each Sn atom, as our fit to measured intermetallics also finds, with a wide scatter. That changes its energy above the hull only where elemental Sn is a competing phase.", "r²SCAN can give a metal moments that are too large, or that the real one lacks, and can choose the wrong order."], "structure": {"cell": {"a": 10.514}, "sites": [["Co", "4a", 0, 0, 0], ["Co", "32f", 0.3856, 0.3856, 0.3856], ["Co", "48h", 0, 0.1704, 0.1704], ["Sn", "8c", 0.25, 0.25, 0.25], ["B", "24e", 0.2737, 0, 0]], "relaxed_in": "r²SCAN", "starting_structure": "a calculated one from the Materials Project"}, "values": {"formation_energy_with_its_atom_put_in_its_element_eV": 1.67, "the_same_with_no_atom_moved_eV": 1.97, "element_as": "α-rhombohedral B (space group R-3m)", "change_of_net_moment_muB": 2.4}, "ground_state": {"method": "r²SCAN", "program": "dft", "energy_above_hull_meV_per_atom": 39, "magnetic_order": "ferromagnetic"}, "notes_on_the_results": {"notes": ["Relaxing moves the nearest atoms: 8 Co by 0.07 Å inwards on average.", "A learned potential (PET-OMat) gave DFT its first guess, and found no other low minimum by pushing the atoms around this vacancy."]}, "run_times": {"this_property": ["Choice of a supercell: 2 s on 16 vCPUs (AMD EPYC).", "The learned potential PET-OMat, relaxations of a supercell with a vacancy (115 atoms, 1 defect position): 48 s on 16 vCPUs (AMD EPYC).", "r²SCAN relaxation in a fixed cell, 2 runs (3×3×3 k-mesh, spin-polarised): 8.0 min (116 atoms, 4 steps) and 10 min (115 atoms, 6 steps) on 16 vCPUs (AMD EPYC).", "r²SCAN single point, 2 runs (spin-polarised): 36 s (29 atoms, 8×8×8 k-mesh) and 16 min (115 atoms, 3×3×3 k-mesh) on 16 vCPUs (AMD EPYC).", "r²SCAN single point (29 atoms, 108 k-points, spin-polarised): 42 s on 4 vCPUs (AMD EPYC).", "r²SCAN single point (115 atoms, 128 k-points, spin-polarised): 14 min on 32 vCPUs (AMD EPYC).", "Together these used 17 vCPU-hours.", "Its runs, timed or not, include those on the perfect crystal, but not any shared ones behind its element's energy."]}}